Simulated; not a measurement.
{"formula": "MgZn3O4", "space_group": "Cm", "property": "dielectric response", "method": {"name": "r²SCAN perturbation theory, at 0 K", "program": "dft", "known_error": "In our tests against measurements, in r²SCAN, electronic permittivities of main-group and closed-shell compounds were typically 4% too high (65 crystals), and static ones under 20 were 4% off (85, mostly measured at room temperature)."}, "notes": ["The indices and the reflectance, at normal incidence, hold well below the gap and above the vibrations, and the polarisability is by Clausius and Mossotti's relation. A single permittivity is a mean over directions, and the single index and the reflectance follow from the mean electronic permittivity. The principal indices are listed lowest first, and the birefringence is their spread.", "Tensors have x along a and y in the plane of a and b, and a Born tensor is that of the atom at its site's listed position, with a row for each direction of the field. An element's sites are numbered in the structure's order.", "The listed frequencies are harmonic, at Γ and transverse, with each degenerate set given once. Stability away from Γ wasn't calculated.", "The static permittivity is for a cell that keeps its shape, so it leaves out any part from a piezoelectric strain.", "The remaining notes are on the crystal's structure and ground state.", "The gap of an oxide of Zn, Cd, In or tetravalent Sn in r²SCAN is often half the real one."], "structure": {"cell": {"a": 11.784, "b": 3.25, "c": 5.609, "beta": 118.43}, "sites": [["Mg", "2a", 0, 0, 0], ["Zn", "2a", 0.2474, 0, 0.9094], ["Zn", "2a", 0.4985, 0, 0.495], ["Zn", "2a", 0.7481, 0, 0.4147], ["O", "2a", 0.0565, 0, 0.7219], ["O", "2a", 0.3064, 0, 0.3042], ["O", "2a", 0.5571, 0, 0.2204], ["O", "2a", 0.8096, 0, 0.8084]], "relaxed_in": "r²SCAN", "starting_structure": "a calculated one from the Materials Project"}, "values": {"static_permittivity": 8.01, "electronic_permittivity": 3.81, "ionic_permittivity": 4.2, "refractive_index": 1.95, "principal_refractive_indices": [1.943, 1.955, 1.96], "birefringence": 0.017, "reflectance_below_the_gap": 0.104, "electronic_polarisability_Å3_per_formula_unit": 10.9, "static_permittivity_tensor": [[8.39, 0, 0.38], [0, 7.81, 0], [0.38, 0, 7.84]], "electronic_permittivity_tensor": [[3.83, 0, 0.02], [0, 3.82, 0], [0.02, 0, 3.79]], "born_charges_e": [{"site": "Mg", "mean": 1.92, "tensor": [[1.97, 0, 0.06], [0, 1.79, 0], [0.05, 0, 1.99]]}, {"site": "Zn1", "mean": 2.07, "tensor": [[1.96, 0, 0.04], [0, 2.09, 0], [0.03, 0, 2.15]]}, {"site": "Zn2", "mean": 2.04, "tensor": [[2.13, 0, 0.08], [0, 2.08, 0], [0.1, 0, 1.91]]}, {"site": "Zn3", "mean": 2.05, "tensor": [[2.1, 0, -0.09], [0, 2.08, 0], [-0.08, 0, 1.97]]}, {"site": "O1", "mean": -2.0, "tensor": [[-1.92, 0, -0.19], [0, -2.13, 0], [-0.19, 0, -1.95]]}, {"site": "O2", "mean": -2.12, "tensor": [[-2.15, 0, -0.03], [0, -2.08, 0], [0.02, 0, -2.11]]}, {"site": "O3", "mean": -1.93, "tensor": [[-2.22, 0, -0.01], [0, -1.66, 0], [-0.01, 0, -1.91]]}, {"site": "O4", "mean": -2.03, "tensor": [[-1.88, 0, 0.14], [0, -2.16, 0], [0.1, 0, -2.05]]}], "infrared_active_frequencies_cm-1": [102, 106, 118, 121, 125, 170, 261, 323, 337, 388, 405, 409, 434, 442, 452, 500, 510, 542, 549, 552, 552], "permittivity_that_each_adds": [0.0, 0.0, 0.0, 0.01, 0.01, 0.03, 0.0, 0.2, 0.15, 1.19, 1.11, 0.79, 0.05, 0.03, 0.0, 0.21, 0.27, 0.0, 0.0, 0.14, 0.0], "other_optical_frequencies_cm-1": [], "highest_polar_longitudinal_frequency_cm-1": 632}, "ground_state": {"method": "r²SCAN", "program": "dft", "energy_above_hull_meV_per_atom": 25, "magnetic_order": "none"}, "notes_on_the_results": {"notes": ["Of the 4.20 that the ions add to the mean permittivity, 1.19 comes from the vibration at 388 cm⁻¹ (kinetic energy 77% O and 15% Zn), 1.11 from that at 405 cm⁻¹ (82% O and 17% Zn) and 0.79 from that at 409 cm⁻¹ (81% O and 16% Zn). The lowest vibration that adds 0.1 or more is at 323 cm⁻¹ (48% Zn, 30% Mg and 23% O), and adds 0.20. The polar vibrations' mean frequency, weighted by what each adds and taken over inverse squares, is 404 cm⁻¹. That leaves out those under 323 cm⁻¹, which together add only 0.06.", "The lowest optical vibration's kinetic energy is 83% Zn and 14% O, and the highest one's 96% O."]}, "run_times": {"this_property": ["r²SCAN DFPT Γ-point phonons, permittivity and Born charges with their ground state (8 atoms, 160 k-points, further k-points of its own for the field's response): 1.8 min on 4 vCPUs (AMD EPYC 9R45)."]}}